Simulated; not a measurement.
{"material": "Cd on ZnSe(001)", "family": "semiconductors under one contact", "design": {"semiconductor": "ZnSe", "face": "(001)", "contact": "Cd"}, "name": "Cd on ZnSe(001)", "semiconductor": "ZnSe", "semiconductor_face": "(001)", "contact": "Cd", "contact_structure": "hcp", "contact_space_group": "P6_3/mmc", "spin": "none, so any magnetic order is left out", "terminating_element": null, "segregated_element": null, "method": "Periodic cells of alternating semiconductor and contact, each with two interfaces and its own orientation of the contact, which takes the strain. The learned potential PET-MAD chose each cell's endings and arrangement. Our DFT code then relaxed all but the semiconductor's middle in r²SCAN (PAW, 480 eV). A barrier joins r²SCAN's Fermi level to the bulk's HSE06 band edges through the electrostatic potential in that middle, with spin–orbit coupling in the valence edge. It and the interface energy are means of the cell's two interfaces. The interface energy is against the bulk semiconductor and the strained contact, whose strain energy is the learned potential's, at the chemical potentials given, and against the pure element for any added atoms. A relaxation has settled once its forces are under 0.12 eV/Å and the next step promises under 0.03 eV, or once they are under 0.35 eV/Å and two steps have gained under 0.03 eV.", "check_against_measurements": {"summary": "The calculated electron barriers were compared with 84 published values, for cleanly laid metals and a few silicides on 16 semiconductors, and their difference between two semiconductors under one contact was 0.42 eV off (root mean square), or 0.38 eV without two partly finished cases. Diamond, SiC, GaN and ZnO were then set aside, as their barriers had been 0.6 to 1.2 eV off in separate checks of changing the contact, and on the other eleven it was 0.30 eV off, against 0.58 eV for predicting none, with barriers that were 0.16 eV too low on average, and nearly 0.4 eV on ZnS, ZnTe and CdTe. The difference between two contacts on one III–V crystal was worse than predicting none, and so was that between two nitrides or other such compounds on Si or Ge. On Ge, counting a later comparison, six of the seven contacts that were calculated under 0.35 eV measure 0.49 to 0.60. The ordered alloys, InAs, GaSb, AlSb, AlP, BP, BAs, BeTe, CdSe, the polar faces of CdS, compound contacts on any of these but Si and Ge, hole barriers, interface energies and the effect of changing the face are unchecked.", "properties": {"electron barrier": {"bar": "missed, with an error in a change of 0.42 eV, against a bar of 0.40 and 1.50 for predicting no change, once two partly finished cases are counted", "least_change_taken_as_resolved": "0.45 eV"}}, "failed": {"a barrier's change between two contacts on one III–V crystal": "an error in a change of 0.22 eV, against a bar of 0.40 and 0.17 for predicting no change", "a barrier's change between two nitrides or other such compounds on Si or Ge": "an error in a change of 0.36 eV, against a bar of 0.40 and 0.26 for predicting no change"}}, "notes": ["every interface is clean and at 0 K; the search lets the outer 3 to 4 Å of each crystal mix, which for a reactive metal can take up most or all of the contact, as that may be only 11 Å thick", "the search is short and can miss the lowest arrangement, and the barriers have no image lowering or band bending", "the k-mesh is shifted to leave out the zone's centre, so states at a band's very edge aren't sampled; a negative barrier means that the Fermi level lies in the band, and its size is rough", "VASP supplied the band edges' small steps from the k-mesh to the true extrema, and the spin–orbit shift"], "caution": "Some of these results are doubtful; see the notes after them.", "electron_barrier_eV": 1.07, "hole_barrier_eV": 1.22, "hse06_band_gap_eV": 2.29, "interface_energy_J_per_m2": 0.1, "values_are": "means over the cells", "cells_without_a_result": 0, "barrier_standard_error_eV": 0.07, "barrier_standard_error_is": "from the 0.14 eV by which such a contact's cells usually scatter", "chemical_potentials_against_the_elements_eV": {"Zn": -0.85, "Se": -0.85, "Cd": 0.0}, "cells": [{"contact_face": "(10-10)", "contact_strains_percent": [-1.9, -4.4], "area_angstrom2": 64.2, "formula": "Cd38Se39Zn32", "electron_barrier_eV": 1.06, "hole_barrier_eV": 1.23, "interface_energy_J_per_m2": 0.04, "k_mesh": [4, 4, 1], "largest_force_eV_per_angstrom": 0.052, "relaxation_settled": true, "thickest_mixed_layer_angstrom": 1.7, "contact_atoms": 38, "contact_atoms_over_3.6_angstrom_from_the_semiconductors": 20, "structure_from_the_learned_potential": {"lattice_angstrom": [[8.015, 0.0, 0.0], [0.0, 8.015, 0.0], [-2.401, -0.381, 39.964]], "species": ["Cd", "Cd", "Cd", "Cd", "Cd", "Cd", "Se", "Se", "Cd", "Cd", "Cd", "Cd", "Cd", "Se", "Se", "Se", "Se", "Zn", "Zn", "Zn", "Zn", "Se", "Se", "Se", "Se", "Zn", "Zn", "Zn", "Zn", "Se", "Se", "Se", "Se", "Zn", "Zn", "Zn", "Zn", "Se", "Se", "Se", "Se", "Zn", "Zn", "Zn", "Zn", "Se", "Se", "Se", "Se", "Zn", "Zn", "Zn", "Zn", "Se", "Se", "Se", "Se", "Zn", "Zn", "Zn", "Zn", "Se", "Se", "Se", "Se", "Zn", "Zn", "Zn", "Zn", "Se", "Se", "Se", "Se", "Zn", "Zn", "Zn", "Zn", "Se", "Se", "Se", "Se", "Cd", "Cd", "Cd", "Cd", "Se", "Cd", "Cd", "Cd", "Cd", "Cd", "Cd", "Cd", "Cd", "Cd", "Cd", "Cd", "Cd", "Cd", "Cd", "Cd", "Cd", "Cd", "Cd", "Cd", "Cd", "Cd", "Cd", "Cd"], "cartesian_positions_angstrom": [[7.07, 6.794, -17.265], [5.308, 1.977, -16.268], [1.446, 5.118, -17.933], [2.29, 1.702, -16.217], [0.004, 3.521, -15.862], [2.61, 4.86, -15.347], [6.02, -0.178, -14.705], [2.017, 7.568, -14.655], [5.571, 4.98, -15.152], [-0.234, 4.126, -13.167], [3.884, 3.973, -13.03], [3.982, 7.918, -12.98], [0.031, 0.038, -13.019], [-0.006, 6.014, -11.328], [4.019, 1.977, -11.363], [0.009, 2.093, -11.407], [4.026, 5.956, -11.246], [6.048, 2.008, -9.946], [6.04, 6.002, -9.878], [1.996, 2.019, -9.949], [1.995, 6.001, -9.901], [6.018, 8.032, -8.511], [2.002, 3.994, -8.498], [1.991, 8.032, -8.524], [6.02, 3.986, -8.492], [4.001, 8.022, -7.096], [8.016, 0.007, -7.082], [4.01, 4.004, -7.08], [0.005, 3.998, -7.07], [4.007, 6.016, -5.677], [4.006, 2.002, -5.668], [0.0, 6.014, -5.672], [0.001, 1.997, -5.658], [6.011, 2.004, -4.25], [6.011, 6.011, -4.25], [2.004, 2.004, -4.25], [2.004, 6.011, -4.25], [6.011, 4.007, -2.834], [6.011, 8.014, -2.834], [2.004, 4.007, -2.834], [2.004, 8.014, -2.834], [0.0, 8.014, -1.417], [0.0, 4.007, -1.417], [4.007, 8.014, -1.417], [4.007, 4.007, -1.417], [0.0, 2.004, 0.0], [0.0, 6.011, 0.0], [4.007, 2.004, 0.0], [4.007, 6.011, 0.0], [2.004, 6.011, 1.417], [2.004, 2.004, 1.417], [6.011, 6.011, 1.417], [6.011, 2.004, 1.417], [2.004, 8.014, 2.834], [2.004, 4.007, 2.834], [6.011, 8.014, 2.834], [6.011, 4.007, 2.834], [4.007, 4.007, 4.25], [4.007, 8.014, 4.25], [0.0, 4.007, 4.25], [0.0, 0.0, 4.25], [4.008, 6.007, 5.662], [4.001, 2.007, 5.67], [-0.003, 6.008, 5.668], [-0.001, 2.006, 5.671], [6.007, 2.021, 7.082], [6.006, 5.995, 7.084], [2.007, 6.01, 7.075], [2.001, 2.003, 7.093], [5.998, 0.001, 8.473], [2.001, 4.016, 8.511], [6.002, 4.007, 8.538], [2.007, 8.003, 8.5], [7.99, 8.0, 9.878], [0.011, 4.025, 9.94], [4.023, 8.003, 9.911], [3.984, 4.014, 9.951], [0.074, 1.974, 11.285], [7.96, 6.046, 11.356], [4.005, 6.031, 11.36], [3.985, 1.98, 11.344], [1.956, 6.43, 13.021], [2.016, 1.657, 13.108], [6.071, 2.001, 12.943], [5.985, 5.994, 13.148], [1.854, 4.043, 14.478], [5.178, 0.319, 15.202], [2.274, 7.938, 15.482], [6.231, 3.786, 15.084], [3.951, 5.547, 15.408], [7.885, 1.476, 15.513], [7.551, 6.486, 15.663], [3.469, 2.495, 16.237], [3.941, 7.068, 17.918], [1.396, 1.506, 18.334], [5.213, 4.239, 17.764], [8.279, 4.029, 17.196], [4.249, 1.823, 19.215], [2.458, 4.329, 19.227], [6.594, 8.432, 18.043], [1.018, 6.614, 18.271], [2.924, 7.742, 20.706], [1.278, 2.49, 21.439], [6.022, 6.074, 19.754], [6.961, 2.902, 19.749], [4.098, 3.689, 21.619], [1.782, 5.546, 22.204], [5.523, 1.061, 21.932], [8.004, 7.742, 21.048]]}, "structure_relaxed_in_r2scan": {"lattice_angstrom": [[8.015, 0.0, 0.0], [0.0, 8.015, 0.0], [-2.408, -0.258, 40.208]], "species": ["Cd", "Cd", "Cd", "Cd", "Cd", "Cd", "Se", "Se", "Cd", "Cd", "Cd", "Cd", "Cd", "Se", "Se", "Se", "Se", "Zn", "Zn", "Zn", "Zn", "Se", "Se", "Se", "Se", "Zn", "Zn", "Zn", "Zn", "Se", "Se", "Se", "Se", "Zn", "Zn", "Zn", "Zn", "Se", "Se", "Se", "Se", "Zn", "Zn", "Zn", "Zn", "Se", "Se", "Se", "Se", "Zn", "Zn", "Zn", "Zn", "Se", "Se", "Se", "Se", "Zn", "Zn", "Zn", "Zn", "Se", "Se", "Se", "Se", "Zn", "Zn", "Zn", "Zn", "Se", "Se", "Se", "Se", "Zn", "Zn", "Zn", "Zn", "Se", "Se", "Se", "Se", "Cd", "Cd", "Cd", "Cd", "Se", "Cd", "Cd", "Cd", "Cd", "Cd", "Cd", "Cd", "Cd", "Cd", "Cd", "Cd", "Cd", "Cd", "Cd", "Cd", "Cd", "Cd", "Cd", "Cd", "Cd", "Cd", "Cd", "Cd"], "cartesian_positions_angstrom": [[7.041, 6.779, -17.272], [5.333, 1.963, -16.231], [1.408, 5.122, -18.019], [2.346, 1.743, -16.149], [-0.0, 3.522, -15.883], [2.536, 4.935, -15.352], [6.031, -0.183, -14.664], [2.026, 7.61, -14.603], [5.578, 4.991, -15.142], [-0.244, 4.159, -13.181], [3.83, 3.941, -13.093], [4.0, 7.901, -12.921], [0.032, 0.049, -12.96], [-0.001, 6.009, -11.304], [4.021, 1.989, -11.354], [0.009, 2.138, -11.402], [4.027, 5.896, -11.25], [6.049, 2.026, -9.95], [6.033, 5.993, -9.876], [1.996, 2.031, -9.951], [2.007, 5.992, -9.897], [6.017, 8.036, -8.522], [2.004, 3.994, -8.48], [1.995, 8.033, -8.531], [6.022, 3.988, -8.474], [4.004, 8.025, -7.106], [8.016, 0.005, -7.094], [4.011, 4.003, -7.073], [0.006, 3.997, -7.063], [4.007, 6.022, -5.678], [4.007, 1.998, -5.664], [0.001, 6.016, -5.671], [0.001, 1.994, -5.658], [6.011, 2.004, -4.25], [6.011, 6.011, -4.25], [2.004, 2.004, -4.25], [2.004, 6.011, -4.25], [6.011, 4.007, -2.834], [6.011, 8.014, -2.834], [2.004, 4.007, -2.834], [2.004, 8.014, -2.834], [0.0, 8.014, -1.417], [0.0, 4.007, -1.417], [4.007, 8.014, -1.417], [4.007, 4.007, -1.417], [0.0, 2.004, 0.0], [0.0, 6.011, 0.0], [4.007, 2.004, 0.0], [4.007, 6.011, 0.0], [2.004, 6.011, 1.417], [2.004, 2.004, 1.417], [6.011, 6.011, 1.417], [6.011, 2.004, 1.417], [2.004, 8.014, 2.834], [2.004, 4.007, 2.834], [6.011, 8.014, 2.834], [6.011, 4.007, 2.834], [4.007, 4.007, 4.25], [4.007, 8.014, 4.25], [0.0, 4.007, 4.25], [0.0, 0.0, 4.25], [4.011, 6.006, 5.658], [4.003, 2.006, 5.665], [-0.002, 6.006, 5.663], [-0.002, 2.006, 5.665], [6.007, 2.019, 7.078], [6.009, 5.986, 7.08], [2.008, 6.005, 7.066], [2.0, 1.998, 7.085], [6.003, -0.006, 8.457], [2.002, 4.011, 8.493], [6.008, 4.001, 8.528], [2.009, 7.999, 8.482], [7.995, 7.985, 9.861], [0.02, 4.01, 9.934], [4.025, 7.997, 9.888], [3.982, 4.005, 9.935], [0.079, 1.954, 11.264], [7.947, 6.032, 11.332], [3.978, 6.023, 11.324], [4.005, 1.971, 11.313], [1.94, 6.349, 13.017], [2.035, 1.678, 13.066], [6.074, 2.04, 12.934], [5.949, 6.047, 13.096], [1.826, 4.004, 14.529], [5.249, 0.201, 15.043], [2.302, 7.94, 15.382], [6.248, 3.885, 14.991], [3.919, 5.528, 15.44], [7.903, 1.548, 15.409], [7.652, 6.521, 15.556], [3.571, 2.414, 16.154], [3.894, 7.093, 17.957], [1.475, 1.483, 18.203], [5.231, 4.164, 17.736], [8.239, 4.018, 17.212], [4.277, 1.83, 19.286], [2.388, 4.309, 19.334], [6.632, 8.473, 18.002], [0.956, 6.619, 18.268], [2.879, 7.816, 20.889], [1.279, 2.429, 21.574], [6.086, 6.023, 19.727], [6.969, 2.919, 19.879], [4.124, 3.77, 21.739], [1.806, 5.519, 22.411], [5.523, 1.156, 22.17], [7.976, 7.723, 21.389]]}}, {"contact_face": "(0001)", "contact_strains_percent": [1.1, -2.7], "area_angstrom2": 112.4, "formula": "Cd75Se65Zn56", "electron_barrier_eV": 1.02, "hole_barrier_eV": 1.27, "interface_energy_J_per_m2": 0.17, "rough_electron_barriers_at_the_semiconductors_upper_and_lower_faces_from_the_field_in_its_middle_eV": [0.89, 1.15], "k_mesh": [4, 2, 1], "largest_force_eV_per_angstrom": 0.048, "relaxation_settled": true, "thickest_mixed_layer_angstrom": 1.6, "contact_atoms": 75, "contact_atoms_over_3.6_angstrom_from_the_semiconductors": 54, "structure_from_the_learned_potential": {"lattice_angstrom": [[4.007, 8.015, 0.0], [-12.022, 4.007, 0.0], [-3.778, -2.505, 40.722]], "species": ["Cd", "Cd", "Cd", "Cd", "Cd", "Cd", "Cd", "Cd", "Cd", "Cd", "Cd", "Cd", "Cd", "Cd", "Cd", "Se", "Se", "Cd", "Cd", "Cd", "Cd", "Cd", "Cd", "Cd", "Cd", "Se", "Se", "Se", "Se", "Se", "Se", "Se", "Zn", "Zn", "Zn", "Zn", "Zn", "Zn", "Zn", "Se", "Se", "Se", "Se", "Se", "Se", "Se", "Zn", "Zn", "Zn", "Zn", "Zn", "Zn", "Zn", "Se", "Se", "Se", "Se", "Se", "Se", "Se", "Zn", "Zn", "Zn", "Zn", "Zn", "Zn", "Zn", "Se", "Se", "Se", "Se", "Se", "Se", "Se", "Zn", "Zn", "Zn", "Zn", "Zn", "Zn", "Zn", "Se", "Se", "Se", "Se", "Se", "Se", "Se", "Zn", "Zn", "Zn", "Zn", "Zn", "Zn", "Zn", "Se", "Se", "Se", "Se", "Se", "Se", "Se", "Zn", "Zn", "Zn", "Zn", "Zn", "Zn", "Zn", "Se", "Se", "Se", "Se", "Se", "Se", "Se", "Zn", "Zn", "Zn", "Zn", "Zn", "Zn", "Zn", "Se", "Se", "Se", "Se", "Se", "Se", "Se", "Zn", "Zn", "Zn", "Zn", "Zn", "Zn", "Zn", "Se", "Se", "Se", "Se", "Se", "Se", "Se", "Cd", "Cd", "Cd", "Cd", "Cd", "Cd", "Cd", "Cd", "Cd", "Cd", "Cd", "Cd", "Cd", "Cd", "Cd", "Cd", "Cd", "Cd", "Cd", "Cd", "Cd", "Cd", "Cd", "Cd", "Cd", "Cd", "Cd", "Cd", "Cd", "Cd", "Cd", "Cd", "Cd", "Cd", "Cd", "Cd", "Cd", "Cd", "Cd", "Cd", "Cd", "Cd", "Cd", "Cd", "Cd", "Cd", "Cd", "Cd", "Cd", "Cd", "Cd", "Cd"], "cartesian_positions_angstrom": [[-1.904, 6.381, -16.659], [-10.967, 5.682, -16.428], [-4.001, 9.274, -16.822], [1.072, 6.26, -16.6], [-7.916, 10.284, -16.875], [-5.015, 6.283, -16.634], [-1.016, 9.811, -17.004], [-7.951, 6.032, -16.607], [-2.001, 1.662, -16.535], [-3.548, 3.96, -15.733], [-0.459, 3.975, -15.68], [-6.567, 3.594, -15.334], [-9.46, 8.089, -15.241], [-9.563, 3.309, -15.42], [-6.439, 8.361, -15.337], [2.145, 7.831, -14.552], [-2.136, 7.977, -14.398], [-2.032, 5.312, -13.558], [-11.445, 3.985, -13.272], [-4.791, 3.955, -13.074], [-4.62, 8.089, -13.144], [0.824, 3.994, -12.99], [-8.274, 4.012, -13.004], [-7.742, 8.072, -12.887], [0.108, 8.11, -12.95], [0.086, 1.961, -11.447], [-4.066, 6.021, -11.421], [-4.025, 2.098, -11.307], [-0.005, 5.988, -11.338], [-8.006, 5.994, -11.3], [-7.988, 10.155, -11.314], [-4.04, 9.976, -11.319], [-1.935, 2.051, -10.006], [-2.049, 5.99, -9.93], [-2.024, 9.974, -9.916], [-10.043, 6.0, -9.909], [-6.007, 5.967, -9.877], [2.034, 6.051, -9.902], [-6.013, 10.035, -9.892], [2.005, 8.074, -8.533], [-1.993, 4.002, -8.518], [-2.016, 7.983, -8.504], [2.012, 4.022, -8.518], [-6.01, 3.967, -8.486], [-6.013, 8.001, -8.504], [-10.014, 4.019, -8.47], [0.006, 8.018, -7.101], [-3.998, 3.99, -7.085], [0.014, 4.024, -7.091], [3.998, 8.03, -7.082], [-4.018, 8.003, -7.078], [-8.014, 8.016, -7.082], [-8.012, 4.009, -7.062], [-0.003, 2.02, -5.668], [0.003, 6.022, -5.672], [-8.014, 6.016, -5.66], [-8.018, 10.026, -5.672], [-4.007, 1.992, -5.667], [-4.006, 5.998, -5.669], [-4.007, 10.008, -5.664], [-6.011, 10.018, -4.25], [-10.018, 6.011, -4.25], [-6.011, 2.004, -4.25], [-6.011, 6.011, -4.25], [2.004, 6.011, -4.25], [-2.004, 2.004, -4.25], [-2.004, 6.011, -4.25], [-10.018, 4.007, -2.834], [-10.018, 8.014, -2.834], [-6.011, 4.007, -2.834], [-6.011, 8.014, -2.834], [2.004, 8.014, -2.834], [-2.004, 4.007, -2.834], [-2.004, 8.014, -2.834], [-4.007, 8.014, -1.417], [-8.014, 4.007, -1.417], [0.0, 8.014, -1.417], [-4.007, 4.007, -1.417], [-8.014, 8.014, -1.417], [0.0, 0.0, -1.417], [0.0, 4.007, -1.417], [-4.007, 10.018, 0.0], [-8.014, 6.011, 0.0], [-4.007, 2.004, 0.0], [-4.007, 6.011, 0.0], [-8.014, 10.018, 0.0], [0.0, 2.004, 0.0], [0.0, 6.011, 0.0], [-2.004, 6.011, 1.417], [-2.004, 10.018, 1.417], [2.004, 6.011, 1.417], [-2.004, 2.004, 1.417], [-6.011, 6.011, 1.417], [-6.011, 10.018, 1.417], [-10.018, 6.011, 1.417], [-2.004, 8.014, 2.834], [-6.011, 4.007, 2.834], [2.004, 8.014, 2.834], [-2.004, 4.007, 2.834], [-6.011, 8.014, 2.834], [-10.018, 4.007, 2.834], [-10.018, 8.014, 2.834], [0.0, 4.007, 4.25], [0.0, 8.014, 4.25], [-8.014, 8.014, 4.25], [0.0, 0.0, 4.25], [-4.007, 4.007, 4.25], [-4.007, 8.014, 4.25], [-8.014, 4.007, 4.25], [-0.002, 6.01, 5.669], [-4.009, 2.002, 5.676], [-8.003, 10.016, 5.668], [0.003, 2.005, 5.677], [-4.024, 6.014, 5.67], [-4.001, 10.014, 5.672], [-8.018, 6.012, 5.673], [-6.008, 1.992, 7.089], [-2.015, 6.03, 7.064], [2.011, 6.006, 7.065], [-2.001, 1.999, 7.082], [-10.016, 6.012, 7.088], [-6.022, 6.021, 7.09], [-6.001, 10.001, 7.081], [-2.02, 8.006, 8.528], [2.014, 4.016, 8.511], [-2.012, 4.027, 8.485], [-6.007, 4.006, 8.506], [2.014, 7.997, 8.497], [-10.006, 3.993, 8.5], [-6.029, 8.014, 8.536], [0.011, 7.976, 9.904], [-4.002, 4.028, 9.901], [-0.013, 4.057, 9.875], [-4.026, 8.001, 9.951], [-8.032, 8.035, 9.967], [-8.005, 3.985, 9.907], [-7.996, 11.964, 9.901], [-3.985, 2.0, 11.275], [0.037, 6.003, 11.38], [-4.004, 5.996, 11.393], [-7.97, 5.985, 11.343], [-0.01, 2.008, 11.218], [-4.063, 10.022, 11.375], [-8.037, 10.032, 11.44], [-1.97, 6.485, 13.036], [-6.0, 6.368, 13.101], [-1.954, 1.674, 12.942], [-1.983, 9.743, 12.954], [1.977, 6.268, 13.23], [-10.051, 6.066, 12.938], [-6.033, 9.752, 13.185], [-7.668, 7.824, 15.071], [-8.922, 5.1, 15.514], [-1.775, 8.159, 15.271], [-11.862, 4.69, 15.089], [1.16, 8.338, 15.242], [-4.705, 8.014, 15.184], [-0.24, 5.806, 16.087], [-4.388, 2.926, 15.291], [-1.483, 3.158, 15.514], [-3.184, 5.539, 15.908], [-6.064, 5.314, 16.014], [-10.613, 7.636, 15.224], [-3.322, 10.684, 15.593], [-9.164, 10.124, 16.088], [-6.23, 10.491, 16.076], [-0.039, 3.392, 18.231], [1.342, 6.098, 19.01], [-1.593, 5.805, 19.027], [-4.499, 5.557, 18.897], [-1.323, 0.668, 17.979], [-0.258, 8.44, 17.94], [-3.186, 8.214, 17.913], [-6.159, 7.947, 17.881], [-9.129, 7.695, 17.983], [-2.935, 3.091, 18.442], [-5.84, 2.901, 18.438], [-8.727, 2.628, 18.817], [-7.716, 10.367, 18.894], [-7.465, 5.345, 18.758], [-10.388, 4.993, 18.22], [-10.602, 7.557, 20.908], [-9.193, 10.002, 22.018], [-0.149, 6.031, 21.866], [-3.09, 5.802, 21.822], [-11.88, 4.789, 20.966], [1.29, 8.579, 21.049], [-1.634, 8.401, 20.797], [-4.625, 8.131, 20.621], [-7.667, 7.864, 20.734], [-1.466, 3.237, 21.39], [-4.398, 3.045, 21.353], [-3.286, 10.562, 21.81], [-6.252, 10.32, 21.767], [-6.092, 5.543, 21.612], [-9.02, 5.117, 21.355]]}, "structure_relaxed_in_r2scan": {"lattice_angstrom": [[4.007, 8.015, 0.0], [-12.022, 4.007, 0.0], [-3.831, -2.599, 40.655]], "species": ["Cd", "Cd", "Cd", "Cd", "Cd", "Cd", "Cd", "Cd", "Cd", "Cd", "Cd", "Cd", "Cd", "Cd", "Cd", "Se", "Se", "Cd", "Cd", "Cd", "Cd", "Cd", "Cd", "Cd", "Cd", "Se", "Se", "Se", "Se", "Se", "Se", "Se", "Zn", "Zn", "Zn", "Zn", "Zn", "Zn", "Zn", "Se", "Se", "Se", "Se", "Se", "Se", "Se", "Zn", "Zn", "Zn", "Zn", "Zn", "Zn", "Zn", "Se", "Se", "Se", "Se", "Se", "Se", "Se", "Zn", "Zn", "Zn", "Zn", "Zn", "Zn", "Zn", "Se", "Se", "Se", "Se", "Se", "Se", "Se", "Zn", "Zn", "Zn", "Zn", "Zn", "Zn", "Zn", "Se", "Se", "Se", "Se", "Se", "Se", "Se", "Zn", "Zn", "Zn", "Zn", "Zn", "Zn", "Zn", "Se", "Se", "Se", "Se", "Se", "Se", "Se", "Zn", "Zn", "Zn", "Zn", "Zn", "Zn", "Zn", "Se", "Se", "Se", "Se", "Se", "Se", "Se", "Zn", "Zn", "Zn", "Zn", "Zn", "Zn", "Zn", "Se", "Se", "Se", "Se", "Se", "Se", "Se", "Zn", "Zn", "Zn", "Zn", "Zn", "Zn", "Zn", "Se", "Se", "Se", "Se", "Se", "Se", "Se", "Cd", "Cd", "Cd", "Cd", "Cd", "Cd", "Cd", "Cd", "Cd", "Cd", "Cd", "Cd", "Cd", "Cd", "Cd", "Cd", "Cd", "Cd", "Cd", "Cd", "Cd", "Cd", "Cd", "Cd", "Cd", "Cd", "Cd", "Cd", "Cd", "Cd", "Cd", "Cd", "Cd", "Cd", "Cd", "Cd", "Cd", "Cd", "Cd", "Cd", "Cd", "Cd", "Cd", "Cd", "Cd", "Cd", "Cd", "Cd", "Cd", "Cd", "Cd", "Cd"], "cartesian_positions_angstrom": [[-1.996, 6.366, -16.645], [-10.951, 5.747, -16.546], [-3.956, 9.254, -16.792], [0.96, 6.308, -16.62], [-7.977, 10.343, -16.806], [-5.023, 6.226, -16.672], [-0.934, 9.597, -16.788], [-7.964, 5.99, -16.589], [-1.924, 1.586, -16.464], [-3.504, 3.907, -15.75], [-0.505, 3.976, -15.653], [-6.509, 3.598, -15.411], [-9.512, 8.09, -15.331], [-9.561, 3.342, -15.41], [-6.425, 8.333, -15.343], [2.165, 7.732, -14.512], [-2.151, 7.971, -14.37], [-2.061, 5.3, -13.492], [-11.382, 3.982, -13.231], [-4.909, 4.016, -13.07], [-4.694, 8.119, -13.091], [0.934, 4.027, -12.97], [-8.105, 4.0, -13.034], [-7.857, 8.096, -12.926], [0.108, 8.111, -12.932], [0.072, 1.986, -11.464], [-4.065, 6.041, -11.402], [-4.012, 2.141, -11.337], [-0.013, 5.986, -11.32], [-8.015, 6.007, -11.305], [-7.985, 10.154, -11.293], [-4.039, 10.0, -11.288], [-1.937, 2.058, -10.018], [-2.052, 6.0, -9.921], [-2.002, 9.98, -9.936], [-10.056, 6.006, -9.928], [-6.024, 5.983, -9.879], [2.035, 6.059, -9.9], [-6.017, 10.043, -9.873], [2.004, 8.083, -8.532], [-1.995, 4.005, -8.515], [-2.013, 7.997, -8.504], [2.006, 4.025, -8.516], [-6.012, 3.976, -8.489], [-6.013, 8.006, -8.488], [-10.018, 4.036, -8.463], [0.006, 8.024, -7.105], [-4.001, 3.994, -7.091], [0.01, 4.028, -7.094], [3.994, 8.036, -7.085], [-4.013, 8.008, -7.078], [-8.021, 8.019, -7.085], [-8.011, 4.014, -7.069], [-0.002, 2.024, -5.665], [0.003, 6.026, -5.672], [-8.014, 6.02, -5.657], [-8.019, 10.029, -5.67], [-4.007, 1.999, -5.665], [-4.004, 5.999, -5.667], [-4.007, 10.015, -5.662], [-6.011, 10.018, -4.25], [-10.018, 6.011, -4.25], [-6.011, 2.004, -4.25], [-6.011, 6.011, -4.25], [2.004, 6.011, -4.25], [-2.004, 2.004, -4.25], [-2.004, 6.011, -4.25], [-10.018, 4.007, -2.834], [-10.018, 8.014, -2.834], [-6.011, 4.007, -2.834], [-6.011, 8.014, -2.834], [2.004, 8.014, -2.834], [-2.004, 4.007, -2.834], [-2.004, 8.014, -2.834], [-4.007, 8.014, -1.417], [-8.014, 4.007, -1.417], [0.0, 8.014, -1.417], [-4.007, 4.007, -1.417], [-8.014, 8.014, -1.417], [0.0, 0.0, -1.417], [0.0, 4.007, -1.417], [-4.007, 10.018, 0.0], [-8.014, 6.011, 0.0], [-4.007, 2.004, 0.0], [-4.007, 6.011, 0.0], [-8.014, 10.018, 0.0], [0.0, 2.004, 0.0], [0.0, 6.011, 0.0], [-2.004, 6.011, 1.417], [-2.004, 10.018, 1.417], [2.004, 6.011, 1.417], [-2.004, 2.004, 1.417], [-6.011, 6.011, 1.417], [-6.011, 10.018, 1.417], [-10.018, 6.011, 1.417], [-2.004, 8.014, 2.834], [-6.011, 4.007, 2.834], [2.004, 8.014, 2.834], [-2.004, 4.007, 2.834], [-6.011, 8.014, 2.834], [-10.018, 4.007, 2.834], [-10.018, 8.014, 2.834], [0.0, 4.007, 4.25], [0.0, 8.014, 4.25], [-8.014, 8.014, 4.25], [0.0, 0.0, 4.25], [-4.007, 4.007, 4.25], [-4.007, 8.014, 4.25], [-8.014, 4.007, 4.25], [-0.002, 6.011, 5.669], [-4.007, 2.0, 5.676], [-8.012, 10.015, 5.67], [-0.0, 2.003, 5.674], [-4.024, 6.013, 5.671], [-4.006, 10.014, 5.674], [-8.023, 6.011, 5.673], [-6.01, 1.991, 7.093], [-2.014, 6.021, 7.07], [2.006, 6.001, 7.081], [-2.002, 1.988, 7.093], [-10.024, 6.008, 7.096], [-6.027, 6.024, 7.096], [-6.009, 9.998, 7.09], [-2.019, 8.001, 8.518], [1.995, 4.006, 8.518], [-2.01, 4.017, 8.486], [-6.015, 4.007, 8.5], [2.017, 7.992, 8.508], [-10.012, 3.991, 8.502], [-6.046, 8.013, 8.54], [0.005, 7.966, 9.914], [-4.005, 4.021, 9.896], [-0.026, 4.032, 9.911], [-4.028, 7.996, 9.938], [-8.059, 8.028, 9.983], [-8.01, 3.992, 9.914], [-7.991, 11.957, 9.93], [-3.999, 2.003, 11.27], [0.03, 5.991, 11.378], [-4.022, 5.987, 11.376], [-8.003, 5.978, 11.36], [0.002, 1.988, 11.274], [-4.056, 10.021, 11.347], [-8.065, 10.016, 11.439], [-1.996, 6.603, 12.978], [-6.013, 6.492, 13.061], [-1.983, 1.545, 12.93], [-1.989, 9.806, 12.976], [1.945, 6.3, 13.263], [-10.042, 6.029, 13.028], [-6.032, 9.679, 13.136], [-7.652, 7.82, 15.115], [-8.905, 5.151, 15.665], [-1.724, 8.16, 15.254], [-11.803, 4.771, 15.202], [1.195, 8.344, 15.263], [-4.664, 8.012, 15.206], [-0.205, 5.834, 16.258], [-4.365, 2.947, 15.325], [-1.456, 3.195, 15.497], [-3.13, 5.552, 16.01], [-6.028, 5.334, 15.969], [-10.582, 7.749, 15.194], [-3.309, 10.726, 15.539], [-9.1, 10.176, 16.125], [-6.188, 10.498, 15.964], [-0.03, 3.426, 18.209], [1.356, 6.115, 19.001], [-1.611, 5.826, 19.035], [-4.516, 5.586, 18.857], [-1.282, 0.726, 17.932], [-0.216, 8.48, 17.941], [-3.165, 8.221, 17.892], [-6.159, 8.006, 17.881], [-9.124, 7.73, 17.958], [-2.929, 3.155, 18.406], [-5.846, 2.923, 18.318], [-8.726, 2.63, 18.695], [-7.691, 10.414, 18.882], [-7.454, 5.382, 18.709], [-10.378, 5.026, 18.274], [-10.58, 7.533, 20.862], [-9.21, 9.984, 21.882], [-0.169, 5.957, 21.818], [-3.104, 5.76, 21.769], [-11.889, 4.804, 20.948], [1.265, 8.568, 20.87], [-1.671, 8.357, 20.794], [-4.633, 8.091, 20.642], [-7.634, 7.817, 20.714], [-1.492, 3.183, 21.403], [-4.432, 2.999, 21.219], [-3.318, 10.617, 21.589], [-6.271, 10.305, 21.66], [-6.064, 5.495, 21.522], [-9.007, 5.108, 21.268]]}}, {"contact_face": "(0001)", "contact_strains_percent": [4.5, -6.9], "area_angstrom2": 96.3, "formula": "Cd78Se58Zn48", "electron_barrier_eV": 1.19, "hole_barrier_eV": 1.1, "interface_energy_J_per_m2": 0.05, "k_mesh": [4, 2, 1], "largest_force_eV_per_angstrom": 0.041, "relaxation_settled": true, "thickest_mixed_layer_angstrom": 1.7, "contact_atoms": 78, "contact_atoms_over_3.6_angstrom_from_the_semiconductors": 59, "structure_from_the_learned_potential": {"lattice_angstrom": [[-8.015, 0.0, 0.0], [-4.007, -12.022, 0.0], [-0.03, -1.358, 44.423]], "species": ["Cd", "Cd", "Cd", "Cd", "Cd", "Cd", "Cd", "Cd", "Cd", "Cd", "Cd", "Cd", "Cd", "Cd", "Cd", "Cd", "Cd", "Cd", "Cd", "Cd", "Se", "Se", "Cd", "Cd", "Cd", "Cd", "Cd", "Cd", "Se", "Se", "Se", "Se", "Se", "Se", "Zn", "Zn", "Zn", "Zn", "Zn", "Zn", "Se", "Se", "Se", "Se", "Se", "Se", "Zn", "Zn", "Zn", "Zn", "Zn", "Zn", "Se", "Se", "Se", "Se", "Se", "Se", "Zn", "Zn", "Zn", "Zn", "Zn", "Zn", "Se", "Se", "Se", "Se", "Se", "Se", "Zn", "Zn", "Zn", "Zn", "Zn", "Zn", "Se", "Se", "Se", "Se", "Se", "Se", "Zn", "Zn", "Zn", "Zn", "Zn", "Zn", "Se", "Se", "Se", "Se", "Se", "Se", "Zn", "Zn", "Zn", "Zn", "Zn", "Zn", "Se", "Se", "Se", "Se", "Se", "Se", "Zn", "Zn", "Zn", "Zn", "Zn", "Zn", "Se", "Se", "Se", "Se", "Se", "Se", "Zn", "Zn", "Zn", "Zn", "Zn", "Zn", "Se", "Se", "Se", "Se", "Se", "Se", "Cd", "Cd", "Cd", "Cd", "Cd", "Cd", "Se", "Se", "Cd", "Cd", "Cd", "Cd", "Cd", "Cd", "Cd", "Cd", "Cd", "Cd", "Cd", "Cd", "Cd", "Cd", "Cd", "Cd", "Cd", "Cd", "Cd", "Cd", "Cd", "Cd", "Cd", "Cd", "Cd", "Cd", "Cd", "Cd", "Cd", "Cd", "Cd", "Cd", "Cd", "Cd", "Cd", "Cd", "Cd", "Cd", "Cd", "Cd", "Cd", "Cd", "Cd", "Cd", "Cd", "Cd"], "cartesian_positions_angstrom": [[-7.519, -7.029, -19.027], [-2.42, -4.465, -18.072], [-10.408, -7.453, -17.895], [-5.476, -11.76, -18.124], [-10.857, -10.392, -17.761], [-7.271, -1.336, -17.368], [-8.344, -12.268, -17.835], [-5.062, -5.861, -17.823], [-5.249, -8.763, -17.944], [-4.828, -3.01, -17.449], [-7.989, -9.448, -17.165], [-7.613, -4.219, -17.763], [-2.122, -1.988, -16.333], [-8.338, -6.483, -15.871], [-9.857, -11.444, -15.261], [-3.433, -6.218, -15.344], [-10.068, -8.691, -14.941], [-6.043, -5.073, -15.08], [-5.824, -9.341, -15.148], [-6.076, -2.167, -14.654], [-5.977, -11.975, -14.468], [-2.044, -3.969, -14.463], [-7.814, -3.989, -12.976], [-4.2, -0.019, -12.97], [-7.734, -0.037, -13.023], [-4.29, -3.946, -12.969], [-4.302, -8.01, -13.12], [-7.568, -7.947, -13.26], [-7.992, -6.071, -11.38], [-4.051, -6.037, -11.354], [-8.011, -9.923, -11.405], [-3.969, -10.006, -11.364], [-7.992, -1.996, -11.262], [-4.037, -1.99, -11.238], [-2.004, -6.029, -9.973], [-1.997, -2.006, -9.88], [-6.01, -10.046, -9.981], [-9.984, -9.964, -9.948], [-6.031, -6.028, -9.913], [-6.021, -1.994, -9.835], [-6.009, -8.043, -8.518], [-2.002, -4.038, -8.517], [-10.013, -7.994, -8.502], [-2.002, 0.014, -8.503], [-10.012, -11.97, -8.497], [-6.016, -4.03, -8.479], [-4.011, -8.014, -7.094], [-8.004, -8.017, -7.09], [-4.001, -4.018, -7.082], [-8.023, -4.015, -7.076], [-8.012, -12.012, -7.08], [-4.002, -12.003, -7.085], [-8.014, -6.019, -5.662], [-8.015, -1.998, -5.673], [-4.007, -6.018, -5.663], [-4.006, -2.005, -5.672], [-8.014, -10.014, -5.66], [-4.008, -10.008, -5.661], [-6.011, -10.018, -4.25], [-6.011, -6.011, -4.25], [-10.018, -10.018, -4.25], [-2.004, -6.011, -4.25], [-2.004, -2.004, -4.25], [-6.011, -2.004, -4.25], [-6.011, -8.014, -2.834], [-6.011, -4.007, -2.834], [-10.018, -8.014, -2.834], [-2.004, -4.007, -2.834], [-2.004, 0.0, -2.834], [-6.011, 0.0, -2.834], [0.0, 0.0, -1.417], [-4.007, -8.014, -1.417], [-4.007, 0.0, -1.417], [-8.014, -8.014, -1.417], [-8.014, -4.007, -1.417], [-4.007, -4.007, -1.417], [-4.007, -10.018, 0.0], [-4.007, -6.011, 0.0], [-8.014, -10.018, 0.0], [-8.014, -6.011, 0.0], [-8.014, -2.004, 0.0], [-4.007, -2.004, 0.0], [-6.011, -2.004, 1.417], [-10.018, -10.018, 1.417], [-2.004, -2.004, 1.417], [-6.011, -10.018, 1.417], [-6.011, -6.011, 1.417], [-2.004, -6.011, 1.417], [-6.011, 0.0, 2.834], [-10.018, -8.014, 2.834], [-2.004, 0.0, 2.834], [-6.011, -8.014, 2.834], [-6.011, -4.007, 2.834], [-2.004, -4.007, 2.834], [-4.007, -4.007, 4.25], [-4.007, 0.0, 4.25], [-8.014, -4.007, 4.25], [0.0, 0.0, 4.25], [-4.007, -8.014, 4.25], [-8.014, -8.014, 4.25], [-4.014, -2.0, 5.677], [-8.007, -10.022, 5.668], [-8.011, -2.001, 5.672], [-4.016, -10.019, 5.662], [-4.018, -6.011, 5.66], [-8.011, -6.012, 5.657], [-2.006, -6.016, 7.058], [-6.016, -6.021, 7.084], [-10.022, -10.03, 7.065], [-2.002, -1.976, 7.088], [-6.014, -2.004, 7.11], [-6.008, -10.016, 7.102], [-10.021, -8.02, 8.462], [-2.007, -4.009, 8.465], [-6.023, -4.03, 8.517], [-6.017, -8.009, 8.519], [-10.028, -12.007, 8.522], [-5.995, -12.011, 8.545], [-3.988, -4.005, 9.894], [-3.984, -8.026, 9.898], [-8.052, -3.995, 9.906], [-8.049, -8.034, 9.908], [-12.004, -11.993, 9.987], [-8.02, -11.971, 9.934], [-8.106, -6.016, 11.324], [-4.076, -2.008, 11.27], [-3.875, -6.023, 11.316], [-7.985, -2.035, 11.35], [-4.028, -9.957, 11.394], [-8.018, -9.976, 11.372], [-5.977, -6.371, 12.787], [-6.028, -9.482, 13.115], [-6.02, -2.437, 13.097], [-2.042, -1.977, 12.941], [-1.944, -6.476, 13.18], [-10.043, -9.808, 13.113], [-6.174, -11.822, 14.482], [-6.116, -0.141, 14.497], [-9.012, -3.862, 14.983], [-6.295, -4.6, 15.153], [-9.074, -8.39, 15.363], [-6.137, -7.565, 15.238], [-3.231, -6.239, 15.718], [-8.211, -0.819, 15.946], [-3.759, -3.622, 14.574], [-8.122, -12.422, 16.239], [-3.986, -9.118, 16.327], [-7.97, -6.133, 17.084], [-6.929, -9.468, 17.192], [-7.661, -3.164, 17.616], [-9.741, -10.259, 17.809], [-2.261, -1.638, 18.118], [-4.728, -3.278, 17.467], [-6.047, -0.956, 18.588], [-2.266, -4.603, 18.157], [-5.103, -6.459, 17.948], [-10.238, -7.48, 18.357], [-12.601, -11.088, 18.342], [-7.411, -10.964, 19.656], [-4.543, -9.783, 21.096], [-9.714, -8.917, 20.81], [-6.966, -7.994, 19.917], [-3.726, -1.389, 21.186], [-0.966, -0.524, 20.834], [-10.124, -11.625, 21.271], [-4.008, -4.21, 20.774], [-9.184, -3.318, 20.576], [-6.433, -2.536, 21.23], [-4.246, -7.034, 20.78], [-9.386, -6.093, 21.029], [-6.766, -5.06, 19.927], [-9.541, -10.395, 24.159], [-7.25, -9.642, 22.479], [-4.789, -8.501, 23.854], [-9.918, -7.619, 23.631], [-5.966, -1.194, 23.971], [-3.123, -0.065, 24.069], [-12.336, -11.31, 23.758], [-6.445, -4.01, 24.261], [-3.543, -2.984, 23.901], [-8.747, -2.108, 23.366], [-6.987, -6.572, 22.867], [-4.184, -5.722, 23.572], [-9.235, -4.819, 23.874]]}, "structure_relaxed_in_r2scan": {"lattice_angstrom": [[-8.015, 0.0, 0.0], [-4.007, -12.022, 0.0], [-0.113, -1.338, 44.74]], "species": ["Cd", "Cd", "Cd", "Cd", "Cd", "Cd", "Cd", "Cd", "Cd", "Cd", "Cd", "Cd", "Cd", "Cd", "Cd", "Cd", "Cd", "Cd", "Cd", "Cd", "Se", "Se", "Cd", "Cd", "Cd", "Cd", "Cd", "Cd", "Se", "Se", "Se", "Se", "Se", "Se", "Zn", "Zn", "Zn", "Zn", "Zn", "Zn", "Se", "Se", "Se", "Se", "Se", "Se", "Zn", "Zn", "Zn", "Zn", "Zn", "Zn", "Se", "Se", "Se", "Se", "Se", "Se", "Zn", "Zn", "Zn", "Zn", "Zn", "Zn", "Se", "Se", "Se", "Se", "Se", "Se", "Zn", "Zn", "Zn", "Zn", "Zn", "Zn", "Se", "Se", "Se", "Se", "Se", "Se", "Zn", "Zn", "Zn", "Zn", "Zn", "Zn", "Se", "Se", "Se", "Se", "Se", "Se", "Zn", "Zn", "Zn", "Zn", "Zn", "Zn", "Se", "Se", "Se", "Se", "Se", "Se", "Zn", "Zn", "Zn", "Zn", "Zn", "Zn", "Se", "Se", "Se", "Se", "Se", "Se", "Zn", "Zn", "Zn", "Zn", "Zn", "Zn", "Se", "Se", "Se", "Se", "Se", "Se", "Cd", "Cd", "Cd", "Cd", "Cd", "Cd", "Se", "Se", "Cd", "Cd", "Cd", "Cd", "Cd", "Cd", "Cd", "Cd", "Cd", "Cd", "Cd", "Cd", "Cd", "Cd", "Cd", "Cd", "Cd", "Cd", "Cd", "Cd", "Cd", "Cd", "Cd", "Cd", "Cd", "Cd", "Cd", "Cd", "Cd", "Cd", "Cd", "Cd", "Cd", "Cd", "Cd", "Cd", "Cd", "Cd", "Cd", "Cd", "Cd", "Cd", "Cd", "Cd", "Cd", "Cd"], "cartesian_positions_angstrom": [[-7.571, -6.954, -19.011], [-2.414, -4.571, -18.131], [-10.42, -7.511, -17.923], [-5.48, -11.692, -18.134], [-10.809, -10.448, -17.82], [-7.221, -1.324, -17.364], [-8.307, -12.287, -17.814], [-5.066, -5.869, -17.764], [-5.257, -8.772, -17.942], [-4.799, -3.028, -17.549], [-8.047, -9.433, -17.104], [-7.608, -4.169, -17.69], [-2.048, -2.007, -16.483], [-8.445, -6.389, -15.724], [-9.801, -11.444, -15.192], [-3.474, -6.252, -15.282], [-10.042, -8.698, -14.85], [-6.065, -5.125, -15.05], [-5.85, -9.361, -15.13], [-6.082, -2.229, -14.749], [-5.945, -12.008, -14.503], [-2.102, -3.911, -14.524], [-7.874, -4.016, -13.026], [-4.046, 0.005, -12.894], [-7.758, -0.012, -12.981], [-4.318, -3.955, -12.984], [-4.349, -8.034, -13.119], [-7.453, -7.906, -13.253], [-8.014, -6.064, -11.365], [-4.056, -6.041, -11.353], [-8.016, -9.881, -11.384], [-3.97, -9.99, -11.324], [-7.986, -2.02, -11.282], [-4.04, -2.008, -11.233], [-2.021, -6.031, -9.969], [-1.991, -2.01, -9.889], [-6.019, -10.037, -9.964], [-9.984, -9.963, -9.926], [-6.039, -6.025, -9.912], [-6.03, -1.995, -9.826], [-6.012, -8.036, -8.507], [-2.002, -4.036, -8.515], [-10.018, -7.988, -8.488], [-2.006, 0.008, -8.504], [-10.014, -11.975, -8.488], [-6.017, -4.031, -8.474], [-4.015, -8.012, -7.087], [-8.006, -8.012, -7.085], [-4.0, -4.017, -7.082], [-8.025, -4.017, -7.075], [-8.012, -12.016, -7.077], [-4.008, -12.004, -7.082], [-8.015, -6.015, -5.659], [-8.017, -1.999, -5.674], [-4.007, -6.014, -5.662], [-4.006, -2.006, -5.672], [-8.014, -10.014, -5.662], [-4.009, -10.01, -5.661], [-6.011, -10.018, -4.25], [-6.011, -6.011, -4.25], [-10.018, -10.018, -4.25], [-2.004, -6.011, -4.25], [-2.004, -2.004, -4.25], [-6.011, -2.004, -4.25], [-6.011, -8.014, -2.834], [-6.011, -4.007, -2.834], [-10.018, -8.014, -2.834], [-2.004, -4.007, -2.834], [-2.004, 0.0, -2.834], [-6.011, 0.0, -2.834], [0.0, 0.0, -1.417], [-4.007, -8.014, -1.417], [-4.007, 0.0, -1.417], [-8.014, -8.014, -1.417], [-8.014, -4.007, -1.417], [-4.007, -4.007, -1.417], [-4.007, -10.018, 0.0], [-4.007, -6.011, 0.0], [-8.014, -10.018, 0.0], [-8.014, -6.011, 0.0], [-8.014, -2.004, 0.0], [-4.007, -2.004, 0.0], [-6.011, -2.004, 1.417], [-10.018, -10.018, 1.417], [-2.004, -2.004, 1.417], [-6.011, -10.018, 1.417], [-6.011, -6.011, 1.417], [-2.004, -6.011, 1.417], [-6.011, 0.0, 2.834], [-10.018, -8.014, 2.834], [-2.004, 0.0, 2.834], [-6.011, -8.014, 2.834], [-6.011, -4.007, 2.834], [-2.004, -4.007, 2.834], [-4.007, -4.007, 4.25], [-4.007, 0.0, 4.25], [-8.014, -4.007, 4.25], [0.0, 0.0, 4.25], [-4.007, -8.014, 4.25], [-8.014, -8.014, 4.25], [-4.009, -2.0, 5.673], [-7.998, -10.024, 5.664], [-8.001, -2.002, 5.667], [-4.009, -10.023, 5.658], [-4.01, -6.011, 5.655], [-8.004, -6.012, 5.654], [-1.999, -6.02, 7.045], [-6.008, -6.021, 7.074], [-10.014, -10.042, 7.052], [-1.994, -1.979, 7.07], [-6.008, -2.01, 7.102], [-6.0, -10.028, 7.091], [-10.01, -8.03, 8.435], [-1.996, -4.01, 8.442], [-6.01, -4.033, 8.505], [-5.995, -8.016, 8.49], [-10.023, -12.014, 8.509], [-5.986, -12.023, 8.525], [-3.97, -4.009, 9.874], [-3.968, -8.033, 9.876], [-8.046, -3.999, 9.881], [-8.03, -8.046, 9.861], [-12.002, -11.993, 9.972], [-8.012, -11.997, 9.915], [-8.064, -6.032, 11.275], [-4.056, -2.025, 11.266], [-3.814, -6.029, 11.281], [-7.978, -2.036, 11.32], [-4.007, -9.968, 11.369], [-7.997, -9.994, 11.31], [-5.925, -6.346, 12.741], [-6.028, -9.474, 13.049], [-6.006, -2.452, 13.06], [-2.014, -1.99, 12.934], [-1.883, -6.596, 13.116], [-9.993, -9.818, 13.067], [-6.192, -11.795, 14.437], [-6.125, -0.152, 14.459], [-8.988, -4.019, 14.797], [-6.231, -4.58, 15.07], [-9.128, -8.428, 15.361], [-6.15, -7.589, 15.202], [-3.315, -6.279, 15.553], [-8.232, -0.735, 15.934], [-3.704, -3.491, 14.657], [-8.141, -12.382, 16.218], [-3.995, -9.158, 16.288], [-7.984, -6.109, 16.975], [-6.884, -9.603, 17.12], [-7.668, -3.151, 17.466], [-9.674, -10.24, 17.775], [-2.202, -1.596, 18.052], [-4.706, -3.125, 17.436], [-6.127, -0.929, 18.608], [-2.274, -4.567, 18.073], [-5.147, -6.229, 17.873], [-10.284, -7.438, 18.244], [-12.525, -11.08, 18.404], [-7.342, -10.976, 19.728], [-4.576, -9.758, 21.354], [-9.72, -8.926, 20.658], [-6.92, -8.018, 19.926], [-3.686, -1.435, 21.29], [-0.915, -0.524, 20.93], [-10.068, -11.612, 21.342], [-4.057, -4.207, 20.669], [-9.24, -3.31, 20.597], [-6.462, -2.506, 21.3], [-4.208, -7.075, 20.604], [-9.421, -6.1, 21.165], [-6.894, -5.053, 19.973], [-9.502, -10.417, 24.431], [-7.353, -9.602, 22.598], [-4.855, -8.46, 24.199], [-10.006, -7.653, 23.732], [-6.011, -1.2, 24.133], [-3.137, -0.14, 24.192], [-12.352, -11.293, 23.986], [-6.496, -4.037, 24.517], [-3.65, -3.035, 24.09], [-8.804, -2.121, 23.548], [-7.074, -6.618, 23.108], [-4.25, -5.739, 23.398], [-9.286, -4.848, 24.129]]}}, {"contact_face": "(0001)", "contact_strains_percent": [6.3, -0.8], "area_angstrom2": 96.3, "formula": "Cd59Se55Zn48", "electron_barrier_eV": 1.01, "hole_barrier_eV": 1.28, "interface_energy_J_per_m2": 0.15, "rough_electron_barriers_at_the_semiconductors_upper_and_lower_faces_from_the_field_in_its_middle_eV": [1.09, 0.92], "k_mesh": [4, 4, 1], "largest_force_eV_per_angstrom": 0.063, "relaxation_settled": true, "thickest_mixed_layer_angstrom": 1.4, "contact_atoms": 59, "contact_atoms_over_3.6_angstrom_from_the_semiconductors": 43, "structure_from_the_learned_potential": {"lattice_angstrom": [[4.007, 8.015, 0.0], [-8.015, 8.015, 0.0], [-1.83, 1.239, 38.905]], "species": ["Cd", "Cd", "Cd", "Cd", "Cd", "Cd", "Cd", "Cd", "Cd", "Cd", "Cd", "Cd", "Cd", "Cd", "Cd", "Cd", "Cd", "Cd", "Se", "Se", "Se", "Se", "Se", "Se", "Zn", "Zn", "Zn", "Zn", "Zn", "Zn", "Se", "Se", "Se", "Se", "Se", "Se", "Zn", "Zn", "Zn", "Zn", "Zn", "Zn", "Se", "Se", "Se", "Se", "Se", "Se", "Zn", "Zn", "Zn", "Zn", "Zn", "Zn", "Se", "Se", "Se", "Se", "Se", "Se", "Zn", "Zn", "Zn", "Zn", "Zn", "Zn", "Se", "Se", "Se", "Se", "Se", "Se", "Zn", "Zn", "Zn", "Zn", "Zn", "Zn", "Se", "Se", "Se", "Se", "Se", "Se", "Zn", "Zn", "Zn", "Zn", "Zn", "Zn", "Se", "Se", "Se", "Se", "Se", "Se", "Zn", "Zn", "Zn", "Zn", "Zn", "Zn", "Se", "Se", "Se", "Se", "Se", "Se", "Zn", "Zn", "Zn", "Zn", "Zn", "Zn", "Se", "Se", "Se", "Se", "Se", "Se", "Cd", "Cd", "Cd", "Cd", "Cd", "Cd", "Se", "Cd", "Cd", "Cd", "Cd", "Cd", "Cd", "Cd", "Cd", "Cd", "Cd", "Cd", "Cd", "Cd", "Cd", "Cd", "Cd", "Cd", "Cd", "Cd", "Cd", "Cd", "Cd", "Cd", "Cd", "Cd", "Cd", "Cd", "Cd", "Cd", "Cd", "Cd", "Cd", "Cd", "Cd", "Cd"], "cartesian_positions_angstrom": [[-4.513, 7.905, -15.727], [0.173, 5.35, -15.626], [-7.397, 7.935, -15.664], [-4.886, 13.312, -15.594], [-3.057, 10.57, -15.528], [-0.065, 10.497, -15.484], [-1.05, 2.604, -15.463], [-2.807, 5.226, -15.464], [1.62, 7.934, -15.355], [-1.554, 7.89, -15.316], [-1.898, 13.367, -15.125], [-6.048, 10.536, -15.117], [-3.992, 12.004, -13.132], [-0.12, 12.067, -13.066], [0.085, 3.959, -13.097], [3.351, 8.025, -13.027], [-3.42, 8.039, -13.053], [0.053, 8.045, -12.959], [-4.032, 14.019, -11.396], [-3.975, 10.022, -11.363], [-3.984, 6.056, -11.349], [-0.017, 1.977, -11.34], [0.004, 5.952, -11.341], [0.001, 10.086, -11.3], [-6.023, 6.046, -9.958], [-5.999, 9.986, -9.942], [2.018, 5.971, -9.919], [-2.003, 5.985, -9.904], [-1.988, 2.035, -9.884], [-2.014, 10.051, -9.89], [2.002, 8.002, -8.527], [-1.997, 8.017, -8.52], [-2.006, 12.063, -8.513], [-6.006, 11.991, -8.514], [-6.011, 8.012, -8.51], [-2.001, 4.015, -8.468], [4.0, 8.012, -7.089], [0.005, 8.014, -7.088], [-3.999, 8.016, -7.089], [-4.006, 12.025, -7.083], [-0.012, 12.032, -7.07], [0.017, 4.004, -7.069], [-0.0, 1.995, -5.67], [0.003, 6.014, -5.671], [-0.002, 10.018, -5.675], [-4.008, 6.02, -5.667], [-4.005, 10.018, -5.675], [-4.01, 14.027, -5.673], [-6.011, 6.011, -4.25], [-6.011, 10.018, -4.25], [2.004, 6.011, -4.25], [-2.004, 2.004, -4.25], [-2.004, 6.011, -4.25], [-2.004, 10.018, -4.25], [-6.011, 8.014, -2.834], [-6.011, 12.022, -2.834], [2.004, 8.014, -2.834], [-2.004, 4.007, -2.834], [-2.004, 8.014, -2.834], [-2.004, 12.022, -2.834], [-4.007, 4.007, -1.417], [-4.007, 8.014, -1.417], [-4.007, 12.022, -1.417], [-8.014, 8.014, -1.417], [0.0, 4.007, -1.417], [0.0, 8.014, -1.417], [-4.007, 6.011, 0.0], [-4.007, 10.018, 0.0], [-4.007, 14.025, 0.0], [0.0, 2.004, 0.0], [0.0, 6.011, 0.0], [0.0, 10.018, 0.0], [-2.004, 2.004, 1.417], [-2.004, 6.011, 1.417], [-2.004, 10.018, 1.417], [-6.011, 6.011, 1.417], [-6.011, 10.018, 1.417], [2.004, 6.011, 1.417], [-2.004, 4.007, 2.834], [-2.004, 8.014, 2.834], [-2.004, 12.022, 2.834], [-6.011, 8.014, 2.834], [-6.011, 12.022, 2.834], [2.004, 8.014, 2.834], [-8.014, 8.014, 4.25], [0.0, 4.007, 4.25], [0.0, 8.014, 4.25], [-4.007, 4.007, 4.25], [-4.007, 8.014, 4.25], [-4.007, 12.022, 4.25], [0.001, 2.007, 5.67], [0.002, 6.007, 5.665], [-0.004, 10.023, 5.671], [-4.011, 6.007, 5.671], [-4.01, 10.02, 5.675], [-4.009, 14.02, 5.664], [2.006, 5.998, 7.076], [-2.001, 6.006, 7.075], [-2.005, 2.015, 7.078], [-2.011, 14.022, 7.082], [-2.006, 10.026, 7.09], [-6.013, 10.02, 7.091], [2.011, 8.011, 8.476], [-2.001, 8.007, 8.49], [-6.031, 8.008, 8.499], [-1.995, 4.012, 8.518], [-2.014, 12.029, 8.527], [-6.014, 12.024, 8.526], [0.02, 7.986, 9.879], [-4.012, 7.994, 9.885], [3.983, 8.024, 9.918], [-4.003, 4.037, 9.922], [0.0, 3.996, 9.948], [-4.014, 12.044, 9.953], [0.014, 9.996, 11.269], [-4.038, 9.984, 11.311], [0.004, 6.02, 11.361], [-4.016, 6.042, 11.355], [-4.054, 14.062, 11.373], [0.032, 1.987, 11.379], [-1.999, 9.714, 12.949], [1.969, 9.795, 13.004], [-2.008, 6.514, 13.023], [-6.053, 6.465, 13.054], [-5.94, 9.542, 13.088], [1.965, 6.113, 13.152], [-1.984, 12.09, 14.353], [1.55, 3.263, 15.307], [-4.694, 7.817, 15.268], [1.472, 8.147, 15.342], [-1.654, 8.193, 15.38], [-7.596, 8.267, 15.264], [-0.04, 5.692, 15.461], [-1.249, 3.024, 15.491], [-0.06, 10.682, 15.557], [-3.743, 10.531, 15.629], [-4.616, 13.554, 15.589], [-3.071, 5.446, 15.611], [-4.938, 11.823, 18.134], [-3.233, 9.082, 18.146], [-1.568, 6.493, 18.17], [0.101, 3.835, 18.114], [-6.207, 9.118, 17.906], [-4.629, 6.41, 18.012], [-2.942, 3.801, 18.198], [2.803, 9.153, 17.991], [-3.524, 14.462, 18.116], [-1.949, 11.792, 18.197], [-0.249, 9.143, 18.107], [1.454, 6.515, 18.101], [-4.958, 13.652, 20.833], [-3.314, 10.946, 20.852], [-1.64, 8.331, 20.802], [0.032, 5.588, 20.76], [-6.319, 10.979, 20.693], [-4.632, 8.266, 20.733], [-3.012, 5.607, 20.729], [-1.269, 2.967, 20.757], [-7.638, 8.288, 20.579], [-2.003, 13.644, 20.83], [-0.271, 10.94, 20.873], [1.371, 8.3, 20.687]]}, "structure_relaxed_in_r2scan": {"lattice_angstrom": [[4.007, 8.015, 0.0], [-8.015, 8.015, 0.0], [-1.802, 1.234, 38.755]], "species": ["Cd", "Cd", "Cd", "Cd", "Cd", "Cd", "Cd", "Cd", "Cd", "Cd", "Cd", "Cd", "Cd", "Cd", "Cd", "Cd", "Cd", "Cd", "Se", "Se", "Se", "Se", "Se", "Se", "Zn", "Zn", "Zn", "Zn", "Zn", "Zn", "Se", "Se", "Se", "Se", "Se", "Se", "Zn", "Zn", "Zn", "Zn", "Zn", "Zn", "Se", "Se", "Se", "Se", "Se", "Se", "Zn", "Zn", "Zn", "Zn", "Zn", "Zn", "Se", "Se", "Se", "Se", "Se", "Se", "Zn", "Zn", "Zn", "Zn", "Zn", "Zn", "Se", "Se", "Se", "Se", "Se", "Se", "Zn", "Zn", "Zn", "Zn", "Zn", "Zn", "Se", "Se", "Se", "Se", "Se", "Se", "Zn", "Zn", "Zn", "Zn", "Zn", "Zn", "Se", "Se", "Se", "Se", "Se", "Se", "Zn", "Zn", "Zn", "Zn", "Zn", "Zn", "Se", "Se", "Se", "Se", "Se", "Se", "Zn", "Zn", "Zn", "Zn", "Zn", "Zn", "Se", "Se", "Se", "Se", "Se", "Se", "Cd", "Cd", "Cd", "Cd", "Cd", "Cd", "Se", "Cd", "Cd", "Cd", "Cd", "Cd", "Cd", "Cd", "Cd", "Cd", "Cd", "Cd", "Cd", "Cd", "Cd", "Cd", "Cd", "Cd", "Cd", "Cd", "Cd", "Cd", "Cd", "Cd", "Cd", "Cd", "Cd", "Cd", "Cd", "Cd", "Cd", "Cd", "Cd", "Cd", "Cd", "Cd"], "cartesian_positions_angstrom": [[-4.538, 7.897, -15.652], [0.153, 5.352, -15.58], [-7.403, 7.925, -15.607], [-4.886, 13.321, -15.596], [-3.101, 10.544, -15.542], [-0.058, 10.492, -15.438], [-1.05, 2.593, -15.428], [-2.823, 5.237, -15.481], [1.596, 7.907, -15.345], [-1.523, 7.897, -15.325], [-1.891, 13.333, -15.159], [-6.065, 10.57, -15.136], [-3.949, 11.999, -13.165], [-0.113, 12.078, -13.071], [0.058, 3.939, -13.082], [3.195, 8.045, -12.994], [-3.232, 8.056, -13.029], [0.042, 8.053, -12.946], [-4.023, 14.022, -11.42], [-3.97, 10.026, -11.37], [-3.978, 6.074, -11.367], [-0.005, 1.962, -11.32], [0.009, 5.944, -11.325], [0.01, 10.106, -11.277], [-6.022, 6.056, -9.984], [-5.985, 9.979, -9.949], [2.035, 5.964, -9.936], [-2.004, 5.981, -9.914], [-1.979, 2.038, -9.88], [-2.015, 10.058, -9.896], [2.007, 7.994, -8.525], [-1.995, 8.017, -8.519], [-2.004, 12.074, -8.517], [-5.998, 11.989, -8.515], [-6.006, 8.007, -8.506], [-1.998, 4.019, -8.46], [4.001, 8.011, -7.095], [0.008, 8.012, -7.097], [-3.993, 8.014, -7.094], [-4.001, 12.026, -7.091], [-0.014, 12.031, -7.078], [0.024, 4.006, -7.077], [0.001, 1.997, -5.669], [0.004, 6.014, -5.668], [-0.002, 10.017, -5.674], [-4.007, 6.018, -5.664], [-4.004, 10.019, -5.674], [-4.009, 14.026, -5.669], [-6.011, 6.011, -4.25], [-6.011, 10.018, -4.25], [2.004, 6.011, -4.25], [-2.004, 2.004, -4.25], [-2.004, 6.011, -4.25], [-2.004, 10.018, -4.25], [-6.011, 8.014, -2.834], [-6.011, 12.022, -2.834], [2.004, 8.014, -2.834], [-2.004, 4.007, -2.834], [-2.004, 8.014, -2.834], [-2.004, 12.022, -2.834], [-4.007, 4.007, -1.417], [-4.007, 8.014, -1.417], [-4.007, 12.022, -1.417], [-8.014, 8.014, -1.417], [0.0, 4.007, -1.417], [0.0, 8.014, -1.417], [-4.007, 6.011, 0.0], [-4.007, 10.018, 0.0], [-4.007, 14.025, 0.0], [0.0, 2.004, 0.0], [0.0, 6.011, 0.0], [0.0, 10.018, 0.0], [-2.004, 2.004, 1.417], [-2.004, 6.011, 1.417], [-2.004, 10.018, 1.417], [-6.011, 6.011, 1.417], [-6.011, 10.018, 1.417], [2.004, 6.011, 1.417], [-2.004, 4.007, 2.834], [-2.004, 8.014, 2.834], [-2.004, 12.022, 2.834], [-6.011, 8.014, 2.834], [-6.011, 12.022, 2.834], [2.004, 8.014, 2.834], [-8.014, 8.014, 4.25], [0.0, 4.007, 4.25], [0.0, 8.014, 4.25], [-4.007, 4.007, 4.25], [-4.007, 8.014, 4.25], [-4.007, 12.022, 4.25], [0.0, 2.007, 5.667], [0.0, 6.009, 5.662], [-0.007, 10.022, 5.671], [-4.013, 6.008, 5.67], [-4.011, 10.02, 5.674], [-4.01, 14.02, 5.661], [2.004, 5.995, 7.083], [-2.002, 6.007, 7.083], [-2.007, 2.012, 7.086], [-2.014, 14.02, 7.091], [-2.008, 10.027, 7.103], [-6.016, 10.02, 7.102], [2.013, 8.008, 8.476], [-2.003, 8.007, 8.494], [-6.042, 8.006, 8.5], [-1.994, 4.011, 8.513], [-2.018, 12.032, 8.532], [-6.018, 12.026, 8.525], [0.022, 7.98, 9.892], [-4.023, 7.989, 9.893], [3.978, 8.02, 9.942], [-4.0, 4.042, 9.933], [-0.005, 3.988, 9.962], [-4.021, 12.055, 9.971], [0.02, 10.002, 11.26], [-4.07, 9.993, 11.296], [-0.014, 6.01, 11.366], [-4.023, 6.036, 11.359], [-4.068, 14.056, 11.398], [0.034, 1.986, 11.393], [-2.02, 9.683, 12.931], [1.961, 9.734, 13.015], [-2.023, 6.648, 13.016], [-6.052, 6.477, 13.089], [-5.941, 9.54, 13.128], [1.926, 6.116, 13.185], [-1.988, 12.058, 14.359], [1.566, 3.27, 15.355], [-4.656, 7.771, 15.286], [1.46, 8.128, 15.351], [-1.606, 8.207, 15.368], [-7.601, 8.282, 15.304], [-0.034, 5.686, 15.557], [-1.233, 3.002, 15.496], [-0.035, 10.714, 15.555], [-3.758, 10.508, 15.64], [-4.55, 13.535, 15.565], [-3.004, 5.436, 15.62], [-4.933, 11.846, 18.131], [-3.224, 9.101, 18.136], [-1.573, 6.483, 18.17], [0.112, 3.811, 18.099], [-6.202, 9.144, 17.935], [-4.611, 6.421, 18.027], [-2.914, 3.793, 18.19], [2.796, 9.141, 17.946], [-3.494, 14.474, 18.082], [-1.93, 11.806, 18.211], [-0.266, 9.138, 18.029], [1.472, 6.51, 18.08], [-4.963, 13.624, 20.755], [-3.296, 10.942, 20.817], [-1.642, 8.334, 20.708], [0.04, 5.568, 20.711], [-6.325, 10.936, 20.639], [-4.646, 8.27, 20.656], [-2.993, 5.606, 20.688], [-1.276, 2.969, 20.747], [-7.68, 8.267, 20.522], [-2.003, 13.648, 20.758], [-0.278, 10.943, 20.81], [1.354, 8.317, 20.603]]}}], "notes_on_the_results": {"notes": ["in cells 1, 2, 3 and 4 the two interfaces together are rich in the semiconductor's anions, as the search could choose among a face's endings and add atoms; a real contact with fewer to draw on could have another barrier", "the chemical potentials given are in the middle of the range that the two crystals allow; the search could add or remove atoms at those, as if from a reservoir, and the interface energy includes what that gained; had the two crystals been their only source, with pure elements left over, the same cells would give about 0.7 J/m², or less if those elements reacted in turn", "in 3 of its 4 cells the two crystals have mixed, so the interface isn't abrupt: the barrier there is that of the mixed layer found, and not of the contact's own crystal and face, and the interface energy includes the heat of that reaction, as far as this thin cell and short search let it go", "in cells 1, 2 and 3 the thin contact has sheared, changed its structure or lost its order, as most atoms in its middle have left its crystal's sites, and the interface energy includes what that gained", "the calculated gap is 0.2 to 0.4 eV narrower than the measured one"]}, "run_times": ["structure search with the learned potential PET-MAD, 4 runs (109 to 196 atoms): 536 to 977 s each on 16 vCPUs (AMD EPYC).", "r²SCAN relaxation in our DFT code, 2 runs (109 to 162 atoms): 302 to 430 s each on 16 vCPUs (Intel Xeon).", "r²SCAN single point in our DFT code (109 atoms): 760 s on 16 vCPUs (AMD EPYC).", "r²SCAN relaxation in our DFT code, 2 runs (184 to 196 atoms): 287 to 382 s each on 60 vCPUs (AMD EPYC).", "r²SCAN single point in our DFT code, 3 runs (162 to 196 atoms): 273 to 497 s each on 60 vCPUs (AMD EPYC)."]}